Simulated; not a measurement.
{"property": "formation energy and charge levels of a defect in a 2D semiconductor or insulator", "host": "monolayer MoS₂ (2H)", "formula": "MoS2", "defect": "an adatom of Ru", "symbol": "Ru_ad", "series": ["Adatoms on monolayer MoS₂, with what is put in changing", "Monolayers with Ru as an adatom, with the host changing"], "method": "Plane-wave PAW DFT in our DFT code, on a free-standing monolayer that repeats only in its plane, with no symmetry and no vibrations. r²SCAN+rVV10 made 94 rough relaxations in a cell of 48 sites at one k-point, from different sites, remade bonds, random moves and net spins, and from the lowest neutral shapes among 120 relaxations in the learned potential PET-MAD and in another. r²SCAN+rVV10 relaxed the lowest few at each charge in the main cell of 108 sites at Γ, and HSE06, which has no dispersion here, relaxed the lowest few of those, and each charge's shape at the next. r²SCAN+rVV10 also tried HSE06's lowest. rev-vdW-DF2 relaxed only r²SCAN+rVV10's lowest, or failing that HSE06's. Each of these three functionals has its own lattice, which is held. Forces were brought under 0.025 eV/Å. The charges from −2 to +2 were tried. The screened hybrid is a single point on HSE06's structure. It is r²SCAN with a share of exact exchange that follows the sheet's calculated screening, from 6% at short range to 100% at long range. Spin–orbit coupling is only in the values that name it, which are single points with any moment along the normal. Each listed charge's lowest state in the main cell was tested by our DFT code's search for lower electronic states. A charged cell is corrected to a lone defect by our own form of the dielectric-slab correction (after Komsa and others, Phys. Rev. X 4, 031044), with r²SCAN+rVV10's static polarisabilities and the far atoms' potentials.", "lab_check_and_known_error": "This kind missed its lab check for levels, sites and ionisation energies, and passed it for the type of doping. The levels were measured by tunnelling in Mo and W dichalcogenides on substrates, while these sheets are free, and are themselves uncertain by 0.1 to 0.35 eV. With spin–orbit shifts added, HSE06's one-electron levels missed 21 measured depths by 0.30 eV on average (14% of the gap, against a mark of 10%), mostly by being shallower, and ordered 87% of clearly different pairs rightly. Its charge transition levels missed 12 by 0.29 eV (15%), the screened hybrid's by 0.27 (14%), and both ordered only 55% rightly. HSE06 had the measured type of doping in 24 of 26 cases, and the site, shape or spin in 10 of 14, some of them measured on thicker crystals, and two hosts' ionisation energies missed by 3% on average. Before doubtful measurements were set aside those were 25 of 29, 10 of 15 and, for three hosts, 6%. No formation energy was checked against a measurement. In r²SCAN+rVV10, and mostly in Mo and W dichalcogenides, a cell about twice as large moved formation energies and levels by 0.02 eV on average (under 1% of the mean energy or gap), though a shallow carrier's can move by 0.2. In that functional VASP repeated 49 formation energies to 0.02 eV on average (0.7% of their mean size), and 99 levels to under 0.01 eV (0.3% of the gap). In 59 cases from across this kind, a search with three times the starts found an HSE06 state that was over 0.1 eV lower (4% of a typical gap) at 10 of 195 charges, by up to 0.85 eV, though at none in a Mo or W dichalcogenide.", "definitions": "A defect counts as named while its guests stay near their sites and no other atom leaves its own by most of a bond. Other defects of the same atoms, such as swaps, weren't searched in full. Charge transition levels are thermodynamic, between the lowest shapes and spins found at each charge, and include the weakly screened energy of charging a sheet in vacuum. Of the band gaps, only the screened hybrid's and G₀W₀'s have that energy too, so a level just beyond another method's edge (a negative depth) can be inside a free sheet's gap. The screened hybrid's depths can be a few tenths of an eV too large, as its gap is mostly wider than G₀W₀'s and lacks spin–orbit coupling. A substrate or a dielectric would narrow the gap, and make donors and acceptors shallower. A carrier spreads over the cell if its mean weight on the outer half of the atoms is over 60% of that on all. A charge that is only such a carrier isn't counted, and a method that doesn't hold a charge has no value for its levels. A defect that is positive at mid-gap acts as a donor, and one that is negative as an acceptor, while a neutral one may still be a deep trap. There two charges are given where a level lies within 0.1 eV, and a neutral defect's spread carrier counts as given up. The screening length is 2π times the in-plane polarisability. One-electron levels are Kohn–Sham eigenvalues above that method's valence band, aligned by the far atoms with no charge correction. They're among the ten bands on either side of the last filled one, less those that spread over the cell. Without spin or spin–orbit coupling each holds two electrons. HSE06's solid reservoirs have r²SCAN+rVV10's cells, which are scaled to its own minimum unless they hold layers, chains or molecules. In a limit that is rich in one of the host's elements, the monolayer sets the other's, and no further compound is considered. A method in which the monolayer is unstable against its elements has no such limits. Heights count from the bent sheet, and nearest atoms are in Å from the defect's middle, with z along the normal. Moments are Hirshfeld's. A small v is a vacancy.", "notes": ["HSE06 suits metals poorly, so its formation energies that rest on metallic Ru are less sure, though the levels don't rest on that. In HSE06, r²SCAN+rVV10 and rev-vdW-DF2 that metal has a cohesion of about 5.3, 6.7 and 7.2 eV an atom.", "At the charge +2, HSE06 didn't hold a further hole at the defect.", "In HSE06 the level to the charge -2 lies well inside the conduction band, and isn't listed."], "host_values": {"lattice_constants_Å": {"HSE06": [3.15], "r²SCAN+rVV10": [3.172], "rev-vdW-DF2": [3.17]}, "bonds_in_HSE06_Å": {"Mo–S": [2.39]}, "band_gap_eV": {"HSE06": 2.22, "screened hybrid": 2.75, "r²SCAN+rVV10": 1.77, "rev-vdW-DF2": 1.73, "r²SCAN+rVV10 with spin–orbit coupling": 1.73, "G₀W₀ from r²SCAN, on HSE06's structure": 2.49}, "valence_band_from_the_vacuum_eV": {"HSE06": -6.38, "screened hybrid": -6.66, "r²SCAN+rVV10": -6.16, "rev-vdW-DF2": -6.16, "r²SCAN+rVV10 with spin–orbit coupling": -6.12}, "static_screening_length_in_r²SCAN+rVV10_Å": 42.2, "formation_energy_eV_per_formula_unit": {"HSE06": -2.92, "r²SCAN+rVV10": -2.78, "rev-vdW-DF2": -2.68}}, "formation_energy_when_neutral_eV": {"from hcp Ru": {"HSE06": 3.35, "r²SCAN+rVV10": 3.82, "rev-vdW-DF2": 3.96}}, "energy_released_as_the_free_neutral_atom_joins_the_sheet_eV": {"HSE06": 1.93, "r²SCAN+rVV10": 2.85, "rev-vdW-DF2": 3.2}, "charge_with_the_Fermi_level_at_mid_gap": {"HSE06": "+1 or 0", "screened hybrid": "0", "r²SCAN+rVV10": "0", "rev-vdW-DF2": "0"}, "charges_stable_within_the_gap": {"HSE06": [1, 0, -1], "screened hybrid": [1, 0, -1]}, "charge_transition_levels": [{"transition": "(+1/0)", "from_the_vacuum_eV": {"HSE06": -5.33, "screened hybrid": -5.5, "r²SCAN+rVV10": -5.6, "rev-vdW-DF2": -5.81, "r²SCAN+rVV10 with spin–orbit coupling": -5.6}, "above_the_valence_band_eV": {"HSE06": 1.05, "screened hybrid": 1.16, "r²SCAN+rVV10": 0.56, "rev-vdW-DF2": 0.35, "r²SCAN+rVV10 with spin–orbit coupling": 0.53}, "below_the_conduction_band_eV": {"HSE06": 1.17, "screened hybrid": 1.6, "r²SCAN+rVV10": 1.21, "rev-vdW-DF2": 1.37, "r²SCAN+rVV10 with spin–orbit coupling": 1.2}}, {"transition": "(0/-1)", "from_the_vacuum_eV": {"HSE06": -4.33, "screened hybrid": -4.45, "r²SCAN+rVV10": -4.54, "rev-vdW-DF2": -4.76, "r²SCAN+rVV10 with spin–orbit coupling": -4.54}, "above_the_valence_band_eV": {"HSE06": 2.05, "screened hybrid": 2.21, "r²SCAN+rVV10": 1.62, "rev-vdW-DF2": 1.4, "r²SCAN+rVV10 with spin–orbit coupling": 1.59}, "below_the_conduction_band_eV": {"HSE06": 0.17, "screened hybrid": 0.54, "r²SCAN+rVV10": 0.15, "rev-vdW-DF2": 0.33, "r²SCAN+rVV10 with spin–orbit coupling": 0.14}}], "agreement_of_the_methods": "HSE06, r²SCAN+rVV10 and rev-vdW-DF2 agree on the sign of the formation energy from the elements, and span 0.61 eV, or 15% of the largest. HSE06, screened hybrid, r²SCAN+rVV10 and rev-vdW-DF2 agree on its charge at mid-gap, though a level lies close to there. From the vacuum, the 4 functionals' (+1/0) levels span 0.48 eV, or 22% of HSE06's gap. From the vacuum, the 4 functionals' (0/-1) levels span 0.43 eV, or 19% of HSE06's gap.", "states": [{"charge": 1, "method": "HSE06", "net_spin_μB": 3, "structure": "One Ru lies 1.44 Å beyond the sheet's outer plane of atoms, in line with a site of Mo along the normal, with 3 S at 2.36 Å and 1 Mo at 2.99 Å.", "largest_moments_μB": ["Ru 2.34", "S 0.09", "S 0.09", "S 0.09", "Mo 0.06"], "Bader_charges_e": ["Ru +0.60"], "one_electron_levels_in_the_gap_eV": {"HSE06": ["2.13: up, empty, 75% on Mo, 20% on S, 5% on Ru", "1.92: down, empty, 36% on Mo, 32% on Ru, 32% on S", "2.01 (×2): down, empty, 36% on Mo, 34% on Ru, 30% on S"], "r²SCAN+rVV10 with spin–orbit coupling": ["1.10: empty", "1.19 (×2): empty", "1.62: empty"]}, "charge_correction_eV": 0.89, "nearest_atoms": ["Ru 0.00 0.00 3.01", "S 1.61 -0.93 1.57", "S 0.00 1.86 1.57", "S -1.62 -0.93 1.57", "Mo 0.00 0.00 0.02"]}, {"charge": 0, "method": "HSE06", "net_spin_μB": 2, "structure": "One Ru lies 1.22 Å beyond the sheet's outer plane of atoms, in line with a site of Mo along the normal, with 3 S at 2.26 Å and 1 Mo at 2.71 Å.", "largest_moments_μB": ["Ru 1.40", "Mo 0.35"], "Bader_charges_e": ["Ru +0.37"], "one_electron_levels_in_the_gap_eV": {"HSE06": ["0.30 (×2): up, filled, 40% on Ru, 32% on Mo, 28% on S", "0.46: up, filled, 35% on Ru, 33% on S, 32% on Mo", "0.19 (×2): down, filled, 51% on Ru, 25% on S, 24% on Mo", "0.82: down, filled, 36% on Ru, 34% on S, 30% on Mo", "2.05 (×2): down, empty, 43% on Mo, 30% on S, 27% on Ru"], "r²SCAN+rVV10 with spin–orbit coupling": ["0.18: filled", "0.28 (×3): filled", "0.46: filled", "0.65: filled", "1.30 (×2): empty"]}, "nearest_atoms": ["Ru 0.00 0.00 2.83", "S 1.68 -0.97 1.67", "S -1.68 -0.97 1.67", "S 0.00 1.94 1.67", "Mo 0.00 0.00 0.12"]}, {"charge": -1, "method": "HSE06", "net_spin_μB": 1, "structure": "One Ru lies 1.13 Å beyond the sheet's outer plane of atoms, in line with a site of Mo along the normal, with 3 S at 2.17 and 2.21 (×2) Å and 1 Mo at 2.66 Å.", "largest_moments_μB": ["Ru 0.75", "Mo 0.17", "Mo -0.05", "Mo -0.05"], "Bader_charges_e": ["Ru +0.24"], "one_electron_levels_in_the_gap_eV": {"HSE06": ["0.24 (×2): up, filled, 42% on Ru, 30% on Mo, 28% on S", "0.75: up, filled, 38% on Ru, 33% on Mo, 28% on S", "0.79: up, filled, 35% on S, 34% on Ru, 31% on Mo", "1.00: up, filled, 38% on Ru, 35% on Mo, 27% on S", "0.44: down, filled, 51% on Ru, 27% on S, 23% on Mo", "0.54: down, filled, 53% on Ru, 26% on S, 21% on Mo", "0.97: down, filled, 35% on S, 34% on Ru, 31% on Mo", "1.26: down, filled, 39% on Mo, 34% on Ru, 27% on S", "2.18: down, empty, 44% on Mo, 29% on S, 27% on Ru"], "r²SCAN+rVV10 with spin–orbit coupling": ["0.30: filled", "0.35: filled", "0.46: filled", "0.58: filled", "0.67: filled", "0.75: filled", "0.83: filled", "0.92: filled", "1.12: filled", "1.45: empty"]}, "charge_correction_eV": 0.73, "nearest_atoms": ["Ru 0.00 0.00 2.73", "S -1.65 -0.95 1.69", "S 0.07 1.95 1.69", "S 1.72 -0.92 1.69", "Mo 0.02 0.01 0.07"]}], "lowest_neutral_shapes_of_the_search": [{"method": "r²SCAN+rVV10, roughly, in the small cell", "above_the_lowest_eV": 0.0, "net_spin_μB": 2, "structure": "One Ru lies 1.18 Å beyond the sheet's outer plane of atoms, in line with a site of Mo along the normal, with 3 S at 2.24 Å and 1 Mo at 2.70 Å."}, {"method": "r²SCAN+rVV10, roughly, in the small cell", "above_the_lowest_eV": 0.58, "net_spin_μB": 2, "structure": "One Ru lies 0.90 Å beyond the sheet's outer plane of atoms, in a hollow, with 3 S at 2.20 Å and 3 Mo at 3.03 Å."}, {"method": "r²SCAN+rVV10, roughly, in the small cell", "above_the_lowest_eV": 0.99, "net_spin_μB": 2, "structure": "One Ru lies 1.59 Å beyond the sheet's outer plane of atoms, in a hollow, with 3 S at 2.33 and 2.37 (×2) Å."}], "run_times": ["r²SCAN+rVV10 single point in our DFT code (48 atoms): 16 s on 4 vCPUs (AMD EPYC).", "r²SCAN+rVV10 rough relaxations of the search, up to eight in turn, in our DFT code, 17 runs (49 atoms): 71 to 6,047 s each on 4 vCPUs (AMD EPYC, Intel Xeon).", "relaxations with a learned potential, and not DFT (49 atoms): 11 s on one shared H100.", "relaxations with the learned potential PET-MAD, and not DFT (49 atoms): 121 s on 16 vCPUs (AMD EPYC).", "r²SCAN+rVV10 single point in our DFT code, 6 runs (108 to 109 atoms): 25 to 98 s each on 16 vCPUs (AMD EPYC, Intel Xeon).", "r²SCAN+rVV10 relaxation in our DFT code, 8 runs (109 atoms): 36 to 189 s each on 16 vCPUs (AMD EPYC, Intel Xeon).", "HSE06 single point in our DFT code (108 atoms): 13 s on one H200.", "HSE06 relaxation in our DFT code, 7 runs (109 atoms): 11 to 25 s each on one H200.", "HSE06 search for a lower electronic state in our DFT code, 4 runs (109 atoms): 25 to 38 s each on one H200.", "r²SCAN+rVV10 search for a lower electronic state in our DFT code, 4 runs (109 atoms): 165 to 289 s each on 16 vCPUs (Intel Xeon).", "screened hybrid single point in our DFT code (108 atoms): 22 s on one H200.", "screened hybrid single point with a search for a lower electronic state in our DFT code, 4 runs (109 atoms): 41 to 80 s each on one H200.", "rev-vdW-DF2 single point in our DFT code (108 atoms): 21 s on 16 vCPUs (AMD EPYC).", "rev-vdW-DF2 relaxation with a search for a lower electronic state in our DFT code, 4 runs (109 atoms): 56 to 275 s each on 16 vCPUs (AMD EPYC, Intel Xeon).", "r²SCAN+rVV10 spin–orbit single point in our DFT code (108 atoms): 10 s on one H200.", "r²SCAN+rVV10 spin–orbit single point with a search for a lower electronic state in our DFT code, 4 runs (109 atoms): 16 to 28 s each on one H200."]}